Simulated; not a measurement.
{"formula": "Sm3Ir2Si2", "space_group": "Cmcm", "property": "vacancy", "of": {"defect": "Sm vacancy", "site": ["Sm", "8f", 0, 0.271, 0.6044], "charge": 0}, "method": {"name": "r²SCAN supercell, relaxed in a fixed cell", "program": "our DFT code", "known_error": "In 25 pure metals the vacancy's energy was 0.3 eV from the measured one on average and up to 1.1 eV off; no alloy or metallic compound was checked, and of magnetic compounds only two oxides, whose O vacancies were 0.3 and 0.9 eV too high."}, "notes": ["It is in a supercell of 70 atoms that repeats every 10.6 Å.", "The 4f electrons of Sm are held in the core, so their moments are left out, and their number can't change beside a vacancy.", "In the compound the chemical potential of Sm is at most its element's, and wherever it is lower, the vacancy costs less by as much.", "An element's sites are numbered in the order in which the structure lists them.", "The values leave out spin–orbit coupling.", "The remaining notes are on the crystal's structure and ground state.", "Sm is calculated as trivalent, with its 4f electrons held in the core, so their moment and levels are left out. Its PAW file is pslibrary's, regenerated with an added f projector that was set by agreement with VASP.", "The ground state's values with spin–orbit coupling are our DFT code's without it, plus the changes that VASP finds in r²SCAN, since our DFT code can't add it with our PAW files that hold 4f electrons in the core."], "structure": {"cell": {"a": 4.12, "b": 10.602, "c": 13.329}, "sites": [["Sm", "4c", 0, 0.02, 0.25], ["Sm", "8f", 0, 0.271, 0.6044], ["Ir", "4a", 0, 0, 0], ["Ir", "4c", 0, 0.3187, 0.25], ["Si", "8f", 0, 0.4408, 0.0879]], "relaxed_in": "r²SCAN", "starting_structure": "a measured one from the Crystallography Open Database"}, "values": {"formation_energy_with_its_atom_put_in_its_element_eV": 3.34, "the_same_with_no_atom_moved_eV": 3.81, "element_as": "rhombohedral Sm (space group R-3m)", "change_of_net_moment_without_4f_moments_muB": 0.0}, "ground_state": {"method": "r²SCAN", "program": "our DFT code", "energy_above_hull_meV_per_atom": 0, "magnetic_order_without_4f_moments": "none"}, "notes_on_the_results": {"notes": ["Of the sites that DFT relaxed, the cheapest is Sm2.", "Relaxing moves the nearest atoms: 5 Ir by 0.08 Å outwards on average; 4 Si by between 0.03 Å inwards and 0.08 Å outwards; 2 Sm by 0.22 Å inwards.", "A learned potential (PET-OMat) gave DFT its first guesses, and found no other low minimum by pushing the atoms around this vacancy. Also relaxed: Sm1, 0.08 eV higher (its largest move is Ir's 0.23 Å)."]}, "run_times": {"this_property": ["The learned potential PET-OMat, relaxations of a supercell with a vacancy (69 atoms, 2 defect positions): 33 s on 16 vCPUs (AMD EPYC).", "Our DFT code, r²SCAN relaxation in a fixed cell, 3 runs (18 k-points): from 36 s (69 atoms, 4 steps) to 1.8 min (69 atoms, 5 steps) on 16 vCPUs, summing to 3.1 min.", "Our DFT code, r²SCAN single point, 9 runs: from 35 s (14 atoms, 600 k-points) to 13 min (69 atoms, 120 k-points) on 16 vCPUs, summing to 42 min.", "Our DFT code, r²SCAN single point (14 atoms, 90 k-points): 41 s on 4 vCPUs (Intel Xeon).", "Together these used 12 vCPU-hours.", "Its runs, timed or not, include those on the perfect crystal, but not any shared ones behind its element's energy."]}}